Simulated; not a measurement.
{"formula": "TaCr2", "space_group": "P6_3/mmc", "property": "surface energy and work function", "of": {"face": "(1 0 -1 0)", "termination": "half a plane of Cr, with 2 Cr at 0.71 Å and Ta2Cr at 1.41 Å beneath it as cut"}, "method": {"name": "r²SCAN on a slab", "program": "dft", "known_error": "In our r²SCAN tests, work functions were 0.2 eV too low on average and up to 0.7 (37 faces of 16 crystals), and five elements' mean surface energies within 21% of measurement; compounds' are untested."}, "notes": ["The slab has no spin, so any moment that Cr would take up at the face is left out.", "The surface stress is rough: in our test on one face of a metal, it went from 0.8 to 1.9 N/m with the mesh and the thickness.", "The cut leaves half of one plane on each side, and a face that ends in a whole plane can have very different values.", "The cut breaks 36.0 Ta–Cr (2.85 to 2.87 Å), 25.7 Cr–Cr (2.46 to 2.48 Å) and 5.1 Ta–Ta (2.97 Å) bonds per nm², for the two new faces together.", "The slab is bare and stoichiometric. A learned potential (PET-OMat) chose its cut and starting positions, from which r²SCAN relaxed it. A reconstruction may have been missed, and no other thickness was tried.", "The values leave out spin–orbit coupling.", "The remaining notes are on the crystal's structure and ground state.", "A real form can lie above another if it is made at high pressure or temperature. DFT can also misrank two forms, as r²SCAN puts rutile above anatase, and hcp Co above bcc.", "r²SCAN puts the magnetic metals Cr, Fe and Co too low in energy beside many of their compounds, so one that has been made can seem unstable, most of all where that element is among its competing phases."], "caution": "The crystal's structure or ground state is in some doubt; see the notes after the results.", "values": {"surface_energy_J_per_m2": 3.49, "work_function_eV": 4.12, "tensile_surface_stress_averaged_over_directions_N_per_m": 2.5, "outer_atoms_move_out_from_slab_middle_A": {"Cr": -0.15}}, "structure": {"cell": {"a": 4.868, "c": 7.996}, "sites": [["Ta", "4f", "1/3", "2/3", 0.06], ["Cr", "2a", 0, 0, 0], ["Cr", "6h", 0.8302, 0.6604, 0.25]], "relaxed_in": "r²SCAN", "starting_structure": "a measured one from the Crystallography Open Database", "slab": {"atoms": 72, "thickness_A": 12.6, "surface_cell": {"a": 8.0, "b": 9.74, "gamma": 90.0}}}, "ground_state": {"method": "r²SCAN", "program": "dft", "energy_above_hull_meV_per_atom": 72, "magnetic_order": "none"}, "notes_on_the_results": {"notes": ["Another cut of this face gives 3.5 J/m².", "The remaining notes are on the crystal's structure and ground state.", "Another structure of this formula, one from the Materials Project in space group Fd-3m, lies 12 meV per atom below the crystal."]}, "run_times": {"this_property": ["The learned potential PET-OMat, first guess at the structure, which DFT may not use (12 atoms): 10 s on 4 vCPUs (AMD EPYC).", "The learned potential PET-OMat, screening and relaxations of candidate slabs, 4 runs (at most 112 atoms): from 54 s (1 face) to 3.6 min (12 faces) on 16 vCPUs (AMD EPYC), summing to 6.6 min.", "r²SCAN relaxation in a fixed cell, 6 runs (cell with vacuum): from 32 s (24 atoms, 64 k-points, 6 steps) to 6.6 min (72 atoms, 16 k-points, 9 steps) on 16 vCPUs (AMD EPYC), summing to 20 min.", "r²SCAN single point, 12 runs: from 11 s (12 atoms, 1,296 k-points) to 3.5 min (72 atoms, 36 k-points, cell with vacuum) on 16 vCPUs (AMD EPYC), summing to 19 min.", "Together these used 12 vCPU-hours.", "These runs were for 6 cuts of its faces together."]}}